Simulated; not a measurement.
{"formula": "TlH2SI", "space_group": "Pmma", "property": "one free layer's structure and bands, and the energy to peel it off the crystal", "method": {"name": "r²SCAN+rVV10, with HSE06 for the gap that is marked so", "program": "dft", "known_error": "In our tests its exfoliation energies lay within the wide scatter of measurements for three crystals and 35% under the one measurement for a fourth, the gaps of 11 monolayers were on average a fifth narrower than tunnelling spectra give on a substrate (which itself narrows them), and the ionisation energies of three dichalcogenides were within 0.15 eV of the usual values on a substrate, so that with the narrow gaps their affinities came out 0.4 to 0.6 eV too large, while wide-gap BN's ionisation energy was 1.5 eV too small. Those tests were all without HSE06."}, "notes": ["The layers touch through hydrogen atoms and may be held by hydrogen bonds, which hold none of the crystals in our tests.", "The layer's other figures leave out spin–orbit coupling.", "The shortest contact between the crystal's layers is H–I.", "The layer was relaxed with about 14 Å of vacuum between its images, keeping its symmetry, and wasn't tested for distortions or unstable vibrations. Its cell is converged to about 0.3% by its stress, with any steps made between relaxations in fixed cells.", "The space group and the ground state are the bulk crystal's, as are the sizes of the errors in the later notes, though their warnings about the method hold for the layer too.", "The remaining notes are on the crystal's structure and ground state.", "Without spin–orbit coupling, the gap in r²SCAN+rVV10 of a halide of Tl or Pb is typically about 10% too narrow.", "With spin–orbit coupling a gap in r²SCAN+rVV10 is usually too narrow, so it needn't be nearer the real one than the gap without."], "caution": "Some of these results are doubtful; see the notes after them.", "values": {"exfoliation_energy_meV_per_Å2": 16.5, "exfoliation_energy_meV_per_atom": 77, "layer_band_gap_eV": 2.9, "layer_gap_is_direct": true, "layer_valence_top_at": "Γ", "layer_conduction_bottom_at": "Γ", "layer_band_gap_hse06_eV": 3.19, "layer_band_gap_with_spin_orbit_eV": 2.42, "layer_ionisation_energy_eV": 4.43, "layer_electron_affinity_eV": 1.53, "layer_magnetic_order": "none", "layer_thickness_between_outermost_nuclei_Å": 6.76, "layer_strain_when_freed_percent": {"least": -3.6, "greatest": 2.5}, "layer_spacing_in_the_crystal_Å": 6.11, "shortest_contact_between_layers_Å": 2.75}, "structure": {"free_layer": {"layer_group_in_its_standard_setting": "pmma", "cell": {"a": 4.888, "b": 9.471, "gamma": 90.0}, "columns": ["element", "x", "y", "height_Å"], "atoms": [["Tl", 0.0, 0.0, 0.0], ["Tl", 0.0, 0.5, 0.0], ["H", 0.1982, 0.75, -3.378], ["H", 0.8018, 0.75, -3.378], ["H", 0.1982, 0.25, 3.378], ["H", 0.8018, 0.25, 3.378], ["S", 0.0, 0.75, -2.446], ["S", 0.0, 0.25, 2.446], ["I", 0.5, 0.25, -0.517], ["I", 0.5, 0.75, 0.517]], "relaxed_in": "r²SCAN+rVV10"}, "bulk_crystal": {"cell": {"a": 9.238, "b": 5.073, "c": 6.105}, "sites": [["Tl", "2a", 0, 0, 0], ["H", "4k", 0.25, 0.1935, 0.5485], ["S", "2e", 0.25, 0, 0.3955], ["I", "2f", 0.25, 0.5, 0.9199]], "relaxed_in": "r²SCAN+rVV10", "starting_structure": "a calculated one, made by putting other elements into a structure from the Materials Project or the Crystallography Open Database and relaxing it with the learned potential PET-OMat"}}, "ground_state": {"method": "r²SCAN+rVV10", "program": "dft", "energy_above_hull_meV_per_atom": 58, "magnetic_order": "none"}, "notes_on_the_results": {"notes": ["Where the edges lie is less sure than the gap, since other valleys may come close.", "In HSE06, by the DFT code, at the same positions and without spin–orbit coupling, the layer's gap is 3.19 eV, direct or nearly so. The crystal's gap in HSE06 is 2.87 eV.", "In the DFT code's r²SCAN+rVV10, the layer's gap is 2.42 eV with spin–orbit coupling and 2.90 eV without.", "The remaining notes are on the crystal's structure and ground state.", "The crystal's relaxation moved far from the starting structure."]}, "run_times": {"this_property": ["r²SCAN+rVV10 single point, 12 runs (10 atoms): from 4 s (75 k-points) to 15 s (8 k-points, cell with vacuum) on 4 vCPUs, summing to 1.9 min.", "r²SCAN+rVV10 relaxation in a fixed cell, 7 runs (10 atoms): from 4 s (75 k-points, 4 steps) to 19 s (15 k-points, cell with vacuum, 4 steps) on 16 vCPUs, summing to 73 s.", "r²SCAN+rVV10 single point with band energies, 4 runs (10 atoms, cell with vacuum): from 9 s (12 k-points, bands at 36 k-points) to 15 s (12 k-points, bands at 20 k-points) on 16 vCPUs, summing to 47 s.", "r²SCAN+rVV10 single point with band energies, 4 runs (10 atoms, cell with vacuum): from 20 s (12 k-points, bands at 5 k-points) to 23 s (12 k-points, bands at 7 k-points) on 4 vCPUs (Intel Xeon), summing to 87 s.", "HSE06 single point with band energies (10 atoms, 8 k-points, bands at 1 k-point, cell with vacuum): 10 s on 32 vCPUs (AMD EPYC).", "HSE06 single point with band energies (10 atoms, 32 k-points, bands at 2 k-points): 7 s on 16 vCPUs (AMD EPYC).", "r²SCAN+rVV10+SOC single point with band energies, 2 runs (10 atoms, 8 k-points, cell with vacuum): 10 s (with a search for the band edges over many further k-points) and 19 s (bands at 12 k-points) on 16 vCPUs.", "Together these used 60 vCPU-minutes."]}}